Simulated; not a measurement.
{"title": "H₂O breaking the Si–O back bond of (*O)₃SiH, on α-cristobalite SiO₂(101) with 4.9 single silanols per nm²", "sort": "cleavage of a back bond", "process": "chemical etching, by neutral molecules or atoms in a vacuum, with no ions, light or solvent", "equation": "(*O)₃SiH + H₂O(g) → (*O)₂SiH(OH) + *OH", "notation": "A star marks an atom that is bound to the rest of the solid, a dot a dangling bond, and (g) one molecule or atom in the gas.", "surface": "α-cristobalite SiO₂(101) with 4.9 single silanols per nm². On the reacting Si atom, H took the place of OH.", "molecules": ["H₂O, water"], "series": [{"series": "A molecule breaks one of a surface atom's bonds (the proton's relay: none; the surface: α-cristobalite SiO₂(101) with 4.9 single silanols per nm²; the site: 1; the bond: to *O (a back bond); the atom's end groups: H; the atom's bonds to the solid: 3)", "what_changes": "the etchant", "here": "H₂O"}, {"series": "A molecule breaks one of a surface atom's bonds (the etchant: H₂O; the proton's relay: none; the surface: α-cristobalite SiO₂(101) with 4.9 single silanols per nm²; the site: 1; the bond: to *O (a back bond); the atom's bonds to the solid: 3)", "what_changes": "the atom's end groups", "here": "H"}, {"series": "A molecule breaks one of a surface atom's bonds (the etchant: H₂O; the proton's relay: none; the atom's end groups: H; the atom's bonds to the solid: 3; the kind of bond: one to the solid)", "what_changes": "the surface and its site, and where an atom has unlike bonds the one that breaks", "here": "α-cristobalite SiO₂(101) with 4.9 single silanols per nm²; site 1; (*O)₃SiH; bond to *O (a back bond)"}], "method": {"slab": "The slab was cut from the bulk crystal, with two sheets of tetrahedra. Its lowest layers are held at the bulk's places, and their cut bonds are capped with H. Its top was annealed with the learned potential PET-MAD-S 1.6, and r²SCAN+rVV10 then chose among several forms. For this record DFT relaxed all but the 40 held atoms of the slab's 111 (Si₃₂H₁₆O₆₃), in a periodic cell of 12.86 by 12.86 Å at 99° (1.63 nm²) that is 25 Å high.", "dft": "Plane-wave PAW DFT, with a cutoff of 540 eV (around which the plane waves fade out), the Γ point alone, Gaussian smearing of 0.01 eV and a dipole correction. Each gas is one molecule in a box, at the same cutoff. Structures were converged on r²SCAN+rVV10's own forces, to 0.03 eV/Å unless a doubt says otherwise, by our optimiser, in which a learned potential only chooses the next point. Each energy is then a single point with a search for lower electronic states, magnetic ones included. The values in HSE06-D3(BJ), rev-vdW-DF2, RPBE and ωB97M-V are such single points on r²SCAN+rVV10's structures, and not those methods' own minima or saddles. RPBE has no dispersion term, so can put a state that dispersion binds, as it does a large adsorbed molecule, far too high.", "search": "Paths were searched with the potential PET-MAD (PET-MAD-S 1.6, learned from r²SCAN without spin), with D3(BJ) added. From 3 choices of reacting atoms it relaxed 174 poses with the bonds half made, tried to climb from 24 of them to saddles, and drove the bonds from 16 other starts, and found 39 paths, repeats included. 9 of the lowest paths were then tried in DFT. The record gives one that runs downhill from the gas if there is one, and otherwise the lowest, preferring those without side reactions. Each saddle has a negative curvature in DFT, and was followed down on both sides. A lower path, or another reaction altogether, may exist. Any barrier between the gas and the path's start wasn't searched for in DFT. Beside those counts, a second search from 40 new starts, with another learned potential, offered DFT two further paths. The lowest product was also sought by a second search, from new starts. DFT also relaxed an adsorbed form that an earlier search had met on this surface, for this step or another. That gave the adsorbed complex.", "clusters": "A value “on a cluster” is the slab's in ωB97M-V, plus the named method's less ωB97M-V's on H8O4Si2, which is cut from each structure around the reacting atoms, with H on its 5 cut bonds. A gas is its own cluster. Those runs are the DFT code's, all-electron and scalar-relativistic, with the functionals in x2c-TZVPPall with added diffuse functions, and with no counterpoise correction. CCSD(T) is on restricted Hartree–Fock orbitals, with a frozen core and frozen natural orbitals, in x2c-TZVPPall, and MP2 adds the step to x2c-QZVPPall with diffuse functions, without extrapolating. Whatever the cluster leaves out, such as most of a molecule's binding by dispersion, stays the hybrid's. As a test of the cut, the change from r²SCAN+rVV10 to ωB97M-V in the barrier differs by 0.06 eV between cluster and slab, or 3% of that value. The lowest product has a cluster of its own, around its reacting atoms and any other changed bonds, which is cut from the surface before the step too. No test of that cut is given.", "zero_point_terms": "They are harmonic, from the vibrations of 9 atoms at and around the reacting bonds, with all the others held.", "warnings": "The optimiser's points go through the program's interface for dynamics, which can warn of a trajectory's energy whenever the search jumps to an unrelated structure. A real change of electronic state at a given structure shows against its single point, and is then listed as a doubt."}, "known_errors": ["Where 17 saddles from the same search were set against experiments, mostly for small molecules on silicon and metals, r²SCAN+rVV10's energy from the gas was off by 0.38 eV on average (70% of their mean size), and too low in 16. Against seven measured activation energies of eliminations from silanes, halodisilanes and germanes in the gas, r²SCAN+rVV10 with zero-point terms was off by 0.18 eV on average (8%), and missed our mark on the changes between like reactions (0.28 eV off, or about 100% of their mean size). On those molecules ωB97M-V (7%) and CCSD(T) (5%) met our marks. The highest step of one atom's removal didn't predict the measured activation energies of eight whole etches of Si and SiO₂, and missed our mark. Three of those, all by halogens or their atoms, had a stage for which no path to a stable product was found, and the other five were off by 0.8 eV on average (about 80%).", "In a random 44 steps with a whole barrier, a harder search from another seed moved that by a mean 0.04 eV (3%), and lowered no highest saddle by over 0.05 eV, but in two it found only a barrier 0.3 or 0.5 eV (5 or 48%) higher. Of eight with a partial or stray path, it lowered one by 1.05 eV (75% of those barriers' mean). Of 11 with no barrier, it gave a saddle in one. ", "Energies are electronic ones, extrapolated to no smearing, with no zero-point, thermal or entropy terms and no spin–orbit coupling. They hold for this slab and coverage, and the slab's size wasn't varied for this case."], "reacting_bonds": {"mechanism_searched": "The reacting Si atom gains OH, and the O atom from which it parts gains H.", "site_and_mechanism": "directly", "bonds_to_form": ["Si81–O112", "O85–H113"], "bonds_to_break": ["O112–H113", "Si81–O85"]}, "outcome": "One saddle was found on the path.", "values": [{"quantity": "barrier", "definition": "The energy of the saddle less that of the adsorbed complex. The path itself starts 0.12 eV above the latter, and no barrier between those two was calculated.", "eV": {"r²SCAN+rVV10": 1.89, "CCSD(T) on a cluster": 2.04, "HSE06-D3(BJ)": 1.95, "rev-vdW-DF2": 1.83, "RPBE": 1.92, "ωB97M-V": 1.95}, "agreement": "The slab's 4 methods with dispersion span 0.12 eV, or 6% of r²SCAN+rVV10's value.", "zero_point_term_to_add_eV": {"r²SCAN+rVV10": -0.1}}, {"quantity": "saddle's energy from the gas", "definition": "The energy of the saddle less that of the reactants apart. It's negative where the saddle lies below the gas's level.", "eV": {"r²SCAN+rVV10": 1.17, "CCSD(T) on a cluster": 1.38, "HSE06-D3(BJ)": 1.24, "rev-vdW-DF2": 1.16, "RPBE": 1.54, "ωB97M-V": 1.29}, "agreement": "The slab's 4 methods with dispersion agree on the sign, and span 0.13 eV, or 11% of r²SCAN+rVV10's value. RPBE, without dispersion, has the same sign as r²SCAN+rVV10.", "zero_point_term_to_add_eV": {"r²SCAN+rVV10": 0.0}}, {"quantity": "reverse barrier", "definition": "The energy of the saddle less that of the path's end.", "eV": {"r²SCAN+rVV10": 0.8, "CCSD(T) on a cluster": 0.93, "HSE06-D3(BJ)": 0.79, "rev-vdW-DF2": 0.68, "RPBE": 0.51, "ωB97M-V": 0.87}, "agreement": "The slab's 4 methods with dispersion span 0.19 eV, or 24% of r²SCAN+rVV10's value.", "zero_point_term_to_add_eV": {"r²SCAN+rVV10": -0.09}}, {"quantity": "adsorption energy", "definition": "The energy of the adsorbed complex less that of the reactants apart. It's negative where the gas binds, before it reacts. Only places near the reacting sites were searched.", "eV": {"r²SCAN+rVV10": -0.72, "CCSD(T) on a cluster": -0.65, "HSE06-D3(BJ)": -0.7, "rev-vdW-DF2": -0.66, "RPBE": -0.38, "ωB97M-V": -0.66}, "agreement": "The slab's 4 methods with dispersion agree on the sign, and span 0.06 eV, or 8% of r²SCAN+rVV10's value. RPBE, without dispersion, has the same sign as r²SCAN+rVV10.", "zero_point_term_to_add_eV": {"r²SCAN+rVV10": 0.11}}, {"quantity": "reaction energy", "definition": "The energy of the path's end less that of the reactants apart. It's negative where the step releases energy. The product is the minimum in which this path ends, and may not be the lowest.", "eV": {"r²SCAN+rVV10": 0.37, "CCSD(T) on a cluster": 0.45, "HSE06-D3(BJ)": 0.45, "rev-vdW-DF2": 0.49, "RPBE": 1.03, "ωB97M-V": 0.42}, "agreement": "The slab's 4 methods with dispersion agree on the sign, and span 0.12 eV, or 32% of r²SCAN+rVV10's value. RPBE, without dispersion, has the same sign as r²SCAN+rVV10.", "zero_point_term_to_add_eV": {"r²SCAN+rVV10": 0.09}}, {"quantity": "reaction energy to the lowest product found", "definition": "The same equation's energy, to the lowest product of a separate search over sites and conformers, which a learned potential proposed and DFT relaxed. No path to that product was calculated. This case's series take this value. Its route or site: directly. In it O57 is bonded to H113 and Si53; Si81 is bonded to H111, O85, O78 and O112; O112 is bonded to H114 and Si81; H113 is bonded to O57.", "eV": {"r²SCAN+rVV10": -0.18, "CCSD(T) on a cluster": -0.08, "HSE06-D3(BJ)": -0.06, "rev-vdW-DF2": -0.11, "RPBE": 0.3, "ωB97M-V": -0.14}, "agreement": "The slab's 4 methods with dispersion agree on the sign, and span 0.12 eV, or 67% of r²SCAN+rVV10's value. RPBE, without dispersion, has the opposite sign to r²SCAN+rVV10."}], "rate_constants": {"about": "log₁₀ of rates in s⁻¹ over one saddle at one site, by harmonic transition-state theory. Each takes its method's energies, and r²SCAN+rVV10's quantum vibrations of the atoms that the zero-point terms cover, with those under 50 cm⁻¹ raised to that. The spread is that of the methods with dispersion. It isn't the whole error, since tunnelling, other paths, anharmonic motion and the other atoms' entropy are left out. None is given where a barrier is too low for the theory, or from a molecule that the method binds by under 3kT. They haven't been checked against measurements, and aren't rates of growth or etching.", "tables": [{"of": "From the gas over the saddle. It's for a free site and an ideal gas at 1 Torr, and holds while adsorbed molecules mostly desorb again. None is given where they would mostly fill the site.", "rates": [{"celsius": 25, "log10_per_second": {"r²SCAN+rVV10": null, "CCSD(T) on a cluster": -20.9, "HSE06-D3(BJ)": -18.6, "rev-vdW-DF2": -17.2, "RPBE": -23.6, "ωB97M-V": -19.3}}, {"celsius": 250, "log10_per_second": {"r²SCAN+rVV10": -9.1, "CCSD(T) on a cluster": -11.1, "HSE06-D3(BJ)": -9.8, "rev-vdW-DF2": -9.0, "RPBE": -12.6, "ωB97M-V": -10.2}, "spread_in_decades": 2.1}, {"celsius": 600, "log10_per_second": {"r²SCAN+rVV10": -4.5, "CCSD(T) on a cluster": -5.7, "HSE06-D3(BJ)": -4.9, "rev-vdW-DF2": -4.4, "RPBE": -6.6, "ωB97M-V": -5.2}, "spread_in_decades": 1.3}]}, {"of": "From the adsorbed complex over the saddle. The molecule can desorb instead, so this doesn't rank gases by how readily they react.", "rates": [{"celsius": 25, "log10_per_second": {"r²SCAN+rVV10": -17.6, "CCSD(T) on a cluster": -20.1, "HSE06-D3(BJ)": -18.6, "rev-vdW-DF2": -16.5, "RPBE": -18.2, "ωB97M-V": -18.6}, "spread_in_decades": 3.6}, {"celsius": 250, "log10_per_second": {"r²SCAN+rVV10": -4.6, "CCSD(T) on a cluster": -6.1, "HSE06-D3(BJ)": -5.2, "rev-vdW-DF2": -4.0, "RPBE": -5.0, "ωB97M-V": -5.2}, "spread_in_decades": 2.1}, {"celsius": 600, "log10_per_second": {"r²SCAN+rVV10": 2.3, "CCSD(T) on a cluster": 1.4, "HSE06-D3(BJ)": 1.9, "rev-vdW-DF2": 2.6, "RPBE": 2.1, "ωB97M-V": 1.9}, "spread_in_decades": 1.2}]}, {"of": "Backwards from the path's end over the saddle.", "rates": [{"celsius": 25, "log10_per_second": {"r²SCAN+rVV10": 0.6, "CCSD(T) on a cluster": -1.7, "HSE06-D3(BJ)": 0.7, "rev-vdW-DF2": 2.6, "RPBE": 5.4, "ωB97M-V": -0.6}, "spread_in_decades": 4.3}, {"celsius": 250, "log10_per_second": {"r²SCAN+rVV10": 5.7, "CCSD(T) on a cluster": 4.4, "HSE06-D3(BJ)": 5.8, "rev-vdW-DF2": 6.9, "RPBE": 8.5, "ωB97M-V": 5.1}, "spread_in_decades": 2.5}, {"celsius": 600, "log10_per_second": {"r²SCAN+rVV10": 8.4, "CCSD(T) on a cluster": 7.7, "HSE06-D3(BJ)": 8.5, "rev-vdW-DF2": 9.2, "RPBE": 10.1, "ωB97M-V": 8.1}, "spread_in_decades": 1.5}]}]}, "states": {"about": "All of these are r²SCAN+rVV10's, unless a key names another method. An atom's number is its place in the cell, and a bonded neighbour is any atom within about 1.3 times the sum of the covalent radii, which at a saddle can be a mere contact. Energies count from the surface before the step, with any arriving gas far away. An imaginary wavenumber is from DFT's curvature along a direction that the optimiser's model gave, so its size is a lower limit. Stiff vibrations are the harmonic ones above 1300 cm⁻¹, of the atoms around the reacting bonds alone. A slab's gap and edges are those of the whole thin slab at its k-points, surface states and underside included, so they aren't the material's own. Where a molecule has no bound empty level, its LUMO is a state of its box. The dipole is the whole cell's, and is positive where its positive end is on top.", "in_order": [{"state": "the surface before the step", "is": "a minimum", "lengths_Å": {"Si81–O85": 1.62}, "stiff_vibrations_per_cm": [2312], "bonded_neighbours_Å": {"Si81": "H111 1.47, O85 1.62, O78 1.63, O57 1.63", "O85": "Si61 1.61, Si81 1.62"}, "bader_charges_e": {"Si81": 3.24, "O85": -1.68}, "gap_eV": {"r²SCAN+rVV10": 6.72, "HSE06-D3(BJ)": 7.75}, "band_edges_from_the_vacuum_eV": {"r²SCAN+rVV10": {"highest_filled": -8.09, "lowest_empty": -1.36}, "HSE06-D3(BJ)": {"highest_filled": -8.97, "lowest_empty": -1.22}}, "dipole_e_Å": 0.07, "angles_deg": {"Si81–O85–Si61": 142}}, {"state": "the arriving gas", "is": "a molecule of H₂O", "lengths_Å": {"O112–H113": 0.96}, "stiff_vibrations_per_cm": [1642, 3811, 3913], "bonded_neighbours_Å": {"O112": "H113 0.96, H114 0.96", "H113": "O112 0.96"}, "bader_charges_e": {"O112": -1.13, "H113": 0.57}, "homo_lumo_gap_eV": {"r²SCAN+rVV10": 7.22, "HSE06-D3(BJ)": 7.97}}, {"state": "the adsorbed complex", "is": "a minimum off the path, the lowest that was found with the gas whole, which may lie at another site", "energy_eV": -0.72, "lengths_Å": {"O112–H113": 0.96, "O112–H110": 1.8, "H114–O100": 1.81}, "stiff_vibrations_per_cm": [1660, 2311, 3471, 3858], "bonded_neighbours_Å": {"O100": "H104 0.97, Si76 1.64", "H110": "O107 0.97", "O112": "H113 0.96, H114 0.98", "H113": "O112 0.96", "H114": "O112 0.98"}, "bader_charges_e": {"O100": -1.45, "H110": 0.64, "O112": -1.21, "H113": 0.59, "H114": 0.64, "sum over the atoms from the gas": 0.02}, "gap_eV": {"r²SCAN+rVV10": 6.6, "HSE06-D3(BJ)": 7.57}, "dipole_e_Å": 0.37}, {"state": "the path's start", "is": "a minimum", "energy_eV": -0.6, "lengths_Å": {"Si81–O112": 3.86, "O85–H113": 4.71, "O112–H113": 0.97, "Si81–O85": 1.62}}, {"state": "the saddle", "is": "a saddle", "energy_eV": 1.17, "lengths_Å": {"Si81–O112": 1.84, "O85–H113": 1.11, "O112–H113": 1.33, "Si81–O85": 1.86}, "angles_deg": {"H113–O112–Si81": 77, "O85–Si81–O112": 73, "O112–H113–O85": 128, "Si81–O85–H113": 82}, "imaginary_wavenumber_per_cm": 683, "stiff_vibrations_per_cm": [2075, 2165, 3855], "bonded_neighbours_Å": {"Si81": "H111 1.49, O78 1.63, O57 1.68, O112 1.84, O85 1.86", "O85": "H113 1.11, Si61 1.65, Si81 1.86", "O112": "H114 0.96, Si81 1.84", "H113": "O85 1.11"}, "bader_charges_e": {"Si81": 3.23, "O85": -1.57, "O112": -1.34, "H113": 0.65, "sum over the atoms from the gas": -0.1}, "gap_eV": {"r²SCAN+rVV10": 5.98, "HSE06-D3(BJ)": 6.83}, "dipole_e_Å": 0.27}, {"state": "the path's end", "is": "a minimum", "energy_eV": 0.37, "lengths_Å": {"Si81–O112": 1.64, "O85–H113": 0.97, "O112–H113": 1.69, "Si81–O85": 3.18}, "stiff_vibrations_per_cm": [2379, 3575, 3849], "bonded_neighbours_Å": {"Si81": "H111 1.46, O57 1.62, O78 1.63, O112 1.64", "O85": "H113 0.97, Si61 1.59", "O112": "H114 0.96, Si81 1.64", "H113": "O85 0.97"}, "bader_charges_e": {"Si81": 3.22, "O85": -1.5, "O112": -1.43, "H113": 0.66, "sum over the atoms from the gas": -0.15}, "gap_eV": {"r²SCAN+rVV10": 6.45, "HSE06-D3(BJ)": 7.42}, "dipole_e_Å": 0.26}]}, "structures": {"about": "Positions in Å of the reacting groups and the atoms that hold them, with the vacuum along +z. The minima and saddles are r²SCAN+rVV10's. The slab is periodic in its plane, so two bonded atoms may be printed a cell apart.", "the path's start": "O57 5.29 11.17 11.66; Si61 7.43 14.09 11.87; O78 3.77 13.16 12.42; Si81 5.12 12.33 12.79; O85 6.38 13.33 12.84; H111 4.96 11.75 14.13; O112 2.44 13.15 15.44; H113 2.23 12.40 14.86; H114 3.39 13.28 15.38", "the saddle": "O57 5.37 11.35 11.62; Si61 7.42 14.09 11.85; O78 3.65 13.08 12.46; Si81 4.90 12.18 13.01; O85 6.37 13.32 12.85; H111 4.56 10.96 13.79; O112 5.04 13.12 14.59; H113 6.08 13.57 13.89; H114 5.19 12.56 15.35", "the path's end": "O57 5.18 11.05 11.62; Si61 7.46 14.30 11.84; O78 3.56 12.86 12.51; Si81 4.40 11.55 12.96; O85 6.40 14.02 12.99; H111 3.55 10.48 13.47; O112 5.42 11.95 14.18; H113 6.33 13.22 13.54; H114 5.77 11.20 14.68"}, "run_times": ["r²SCAN+rVV10 relaxation, with the learned potential PET-MAD choosing the steps, 12 runs (111 to 114 atoms): 31 to 157 s each on 16 vCPUs (AMD EPYC, AMD EPYC 9755, Intel Xeon 6975P-C).", "r²SCAN+rVV10 single point, with a search for lower electronic states, 15 runs (111 to 114 atoms): 39 to 140 s each on 16 vCPUs (AMD EPYC, AMD EPYC 9755, Intel Xeon, Intel Xeon 6975P-C).", "search for the lowest product with the learned potential PET-MAD and D3(BJ) (114 atoms): 874 s on 16 vCPUs (AMD EPYC).", "search for the step's paths with the learned potential PET-MAD and D3(BJ) (114 atoms): 1,459 s on 16 vCPUs (Intel Xeon).", "starts for a second search with the learned potential PET-MAD and D3(BJ) (114 atoms): 258 s on 8 vCPUs (Intel Xeon).", "searches for saddles and their ends with a learned potential, and not DFT (114 atoms): 39 s on one shared H100.", "single points on a second search's paths with the learned potential PET-MAD and D3(BJ) (114 atoms): 99 s on 4 vCPUs (AMD EPYC).", "r²SCAN+rVV10 relaxation of a molecule in the DFT code, with the learned potential PET-MAD choosing the steps (3 atoms): 9 s on 8 vCPUs (AMD EPYC).", "r²SCAN+rVV10 single point of a molecule in the DFT code, with a search for lower electronic states (3 atoms): 13 s on 8 vCPUs (AMD EPYC).", "r²SCAN+rVV10 search for saddles and their ends in the DFT code, with the learned potential PET-MAD choosing the steps (114 atoms): 901 s on 16 vCPUs (AMD EPYC).", "first guesses at the step's saddles with the learned potential PET-MAD and D3(BJ) (114 atoms): 361 s on 16 vCPUs (AMD EPYC).", "relaxations with a learned potential, and not DFT (114 atoms): 60 s on one shared H100.", "checks of the proposed structures with the learned potential PET-MAD and D3(BJ) (114 atoms): 23 s on 8 vCPUs (AMD EPYC).", "rev-vdW-DF2 single point, with a search for lower electronic states, 2 runs (111 to 114 atoms): 29 to 35 s each on 16 vCPUs (AMD EPYC).", "RPBE single point, with a search for lower electronic states, 2 runs (111 to 114 atoms): 18 to 25 s each on 16 vCPUs (AMD EPYC).", "HSE06-D3(BJ) single point, with a search for lower electronic states, 2 runs (111 to 114 atoms): 14 to 16 s each on one H200.", "ωB97M-V single point, with a search for lower electronic states, 2 runs (111 to 114 atoms): 27 to 32 s each on one H100.", "rev-vdW-DF2 single point of a molecule in the DFT code, with a search for lower electronic states (3 atoms): 9 s on 8 vCPUs (AMD EPYC).", "RPBE single point of a molecule in the DFT code, with a search for lower electronic states (3 atoms): 6 s on 8 vCPUs (AMD EPYC).", "HSE06-D3(BJ) single point of a molecule in the DFT code, with a search for lower electronic states (3 atoms): 11 s on 8 vCPUs (AMD EPYC).", "ωB97M-V single point of a molecule in the DFT code, with a search for lower electronic states (3 atoms): 30 s on 8 vCPUs (AMD EPYC).", "rev-vdW-DF2 single points on 3 structures in the DFT code, with a search for lower electronic states (114 atoms): 219 s on 16 vCPUs (AMD EPYC 9755).", "RPBE single points on 3 structures in the DFT code, with a search for lower electronic states (114 atoms): 126 s on 16 vCPUs (Intel Xeon Platinum 8375C).", "HSE06-D3(BJ) single points on 3 structures in the DFT code, with a search for lower electronic states (114 atoms): 36 s on one H100.", "ωB97M-V single points on 3 structures in the DFT code, with a search for lower electronic states (114 atoms): 84 s on one H100.", "r²SCAN+rVV10 force constants by finite differences in the DFT code, 4 runs (111 to 114 atoms): 248 to 1,131 s each on 16 vCPUs (AMD EPYC, Intel Xeon Platinum 8259CL).", "r²SCAN+rVV10 force constants by finite differences in the DFT code (3 atoms): 32 s on 8 vCPUs (AMD EPYC).", "single points of a molecule or a capped cluster in HSE06-D3(BJ), ωB97M-V, r²SCAN+rVV10, in a triple-zeta basis, in the DFT code, 7 runs (3 to 14 atoms): 2 to 12 s each on 8 vCPUs (AMD EPYC, AMD EPYC 9755, Intel Xeon).", "CCSD(T) of a molecule or a capped cluster in a triple-zeta basis, with MP2 in a quadruple-zeta one, in the DFT code, 3 runs (3 to 11 atoms): 3 to 63 s each on 8 vCPUs (AMD EPYC, AMD EPYC 9755).", "CCSD(T) of a molecule or a capped cluster in a triple-zeta basis, with MP2 in a quadruple-zeta one, in the DFT code, 4 runs (14 atoms): 21 to 146 s each on 16 vCPUs (AMD EPYC, AMD EPYC 9755, Intel Xeon)."]}